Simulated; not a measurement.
{"formula": "Ti3VFe4", "space_group": "P4/mmm", "property": "relaxed structure and formation energy", "method": {"name": "r²SCAN", "program": "dft", "known_error": "On magnetic metals in our tests, it missed measured formation enthalpies by 0.08 eV per atom and volumes by 2% on average. Its competing phases and elements may have used any of our builds. Put on one zero, their energies agreed within 0.13 meV per atom in nine of ten, but about one magnetic run in fifty ended in another state."}, "notes": ["A learned potential took the relaxation's first steps, and DFT finished it. No distortion of lower symmetry was looked for, except any that an order of spins or orbitals brings, so the crystal may be unstable against one.", "The hull is built from a list of measured and predicted phases of these elements, in the same method. Most of those were relaxed by a learned potential and then loosely by DFT, which in a few left the potential's cell as it was.", "In our tests the cohesive energies of 22 transition metals missed by 0.4 eV per atom on average, and a compound carries its elements' errors in proportion.", "The states at the Fermi level are averaged over about 0.1 eV.", "A label such as Ti1 counts that element's sites, in the structure's order.", "The formation energy is relative to ω-Ti (lower in r²SCAN than its usual form), bcc V and ferromagnetic bcc Fe.", "Our list of phases has no other structure of this formula, so none was compared.", "r²SCAN puts the magnetic metals Cr, Fe and Co too low in energy beside many of their compounds, so one that has been made can seem unstable, most of all where that element is among its competing phases. In our tests, the formation energies of CoSb, Co₂P, Zr₂Co, HfCo₂, FeGe, FeSi and Cr₃Si lay about 0.1 to 0.2 eV per atom above measured ones, but those of Pt's alloys with Cr or Fe (CrPt₃, FePt, FePt₃ and Fe₃Pt) lay about as far below.", "r²SCAN can give a metal moments that are too large, or that the real one lacks, and can choose the wrong order."], "values": {"formation_energy_eV_per_atom": -0.182, "energy_above_hull_meV_per_atom": 20, "cohesive_energy_eV_per_atom": 4.86, "band_gap_eV": 0.0, "states_at_fermi_level_per_eV_per_atom": 0.55, "unenhanced_sommerfeld_coefficient_mJ_per_K2_per_mol_of_atoms": 1.31, "density_g_per_cm3": 6.52, "volume_Å3_per_atom": 13.31, "magnetic_order": "ferrimagnetic", "kind_of_order_is_decided_in_this_method": true, "net_moment_μB_per_formula_unit": 2.28, "dimensions_of_bonding": 3, "is_polar": false, "nearest_neighbours_Å": {"V–Fe": 2.54, "Ti–Fe": 2.57}, "neighbours": {"Ti1": "8 Fe at 2.60 Å and 6 Ti (4 at 2.98 and 2 at 2.99 Å)", "Ti2": "8 Fe (4 at 2.57 and 4 at 2.63 Å), 5 Ti (4 at 2.98 and 1 at 2.99 Å) and 1 V at 3.00 Å", "V": "8 Fe at 2.54 Å, 4 V at 2.98 Å and 2 Ti at 3.00 Å", "Fe1": "8 Ti (4 at 2.57 and 4 at 2.60 Å) and 6 Fe (4 at 2.98, 1 at 3.03 and 1 at 3.05 Å)", "Fe2": "4 V at 2.54 Å, 4 Ti at 2.63 Å and 6 Fe (1 at 2.84, 4 at 2.98 and 1 at 3.05 Å)"}, "lowest_mixture_of_other_formulas": [{"formula": "TiFe", "space_group": "Pm-3m", "share_of_atoms": 0.583, "formation_energy_eV_per_atom": -0.228, "structure_is_from": "the Materials Project"}, {"formula": "TiFe2", "space_group": "Fd-3m", "share_of_atoms": 0.25, "formation_energy_eV_per_atom": -0.218, "structure_is_by_analogy": true}, {"formula": "V3Fe", "space_group": "P4/mmm", "share_of_atoms": 0.167, "formation_energy_eV_per_atom": -0.085, "structure_is_by_analogy": true}], "energy_above_that_mixture_meV_per_atom": 20}, "structure": {"cell": {"a": 2.982, "c": 11.98}, "sites": [["Ti", "1a", 0, 0, 0], ["Ti", "2g", 0, 0, 0.2499], ["V", "1b", 0, 0, 0.5], ["Fe", "2h", 0.5, 0.5, 0.1266], ["Fe", "2h", 0.5, 0.5, 0.3816]], "relaxed_in": "r²SCAN", "before_relaxation": {"source": "a calculated one from the Alexandria database", "space_group": "P4/mmm", "cell": {"a": 2.932, "c": 11.737}, "sites": [["Ti", "1a", 0, 0, 0], ["Ti", "2g", 0, 0, 0.2525], ["V", "1b", 0, 0, 0.5], ["Fe", "2h", 0.5, 0.5, 0.1266], ["Fe", "2h", 0.5, 0.5, 0.381]]}}, "notes_on_the_results": {"notes": ["The TiFe₂ in the mixture lies 7 meV per atom below a measured form, which is in space group P6_3/mmc (COD 1539904).", "The relaxed crystal is itself among the listed phases, one from Alexandria."]}, "run_times": {"relaxation_and_ground_state": ["The learned potential PET-OMat, first guess at the structure, which DFT may not use (8 atoms): 8 s on 4 vCPUs (Intel Xeon).", "r²SCAN single point, 2 runs (8 atoms, spin-polarised): 43 s (98 k-points) and 84 s (256 k-points, light settings) on 4 vCPUs (Intel Xeon).", "r²SCAN relaxation, 6 runs (spin-polarised): from 17 s (8 atoms, 392 k-points, 8 steps) to 47 s (8 atoms, 392 k-points, 7 steps) on 16 vCPUs, summing to 3.0 min.", "r²SCAN relaxation (8 atoms, 392 k-points, 6 steps): 30 s on 4 vCPUs (Intel Xeon).", "r²SCAN single point, 71 runs: from 8 s (8 atoms, 288 k-points, light settings) to 2.1 min (8 atoms, 288 k-points, spin-polarised, light settings) on 4 vCPUs (Intel Xeon), summing to 56 min.", "r²SCAN single point, 10 runs (16 atoms, spin-polarised, light settings): from 14 s to 42 s (both of those: 144 k-points) on 16 vCPUs, summing to 3.9 min.", "r²SCAN single point with band energies (8 atoms, 864 k-points, bands at 207 k-points, spin-polarised): 24 s on 16 vCPUs (Intel Xeon).", "Together these used 5.9 vCPU-hours."]}}